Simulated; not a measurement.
{"material": "amorphous In₂O₃", "defect": "Nb in place of In", "method": "These results are calculated by density functional theory, in the hybrid HSE06 unless a key names another functional. The film is modelled by 6 periodic cells, with no surface, which were chosen from 8 for a low energy and a wide gap. First the learned potential PET-MAD-S 1.6 quenched them from the melt at about 60 K/ps, with springs to keep hot anions from pairing. r²SCAN then aged each by keeping whichever of over 100 local disturbances lowered it, and r²SCAN+rVV10 relaxed it to zero stress. Plain r²SCAN then relaxed its atoms once more. Each site is a random In atom of a cell. The film only relaxes about the defect, and isn't melted or annealed with it, so an impurity that was there during growth may be bonded otherwise. Our plane-wave PAW DFT code relaxed each charge at fixed volume and spin, first in r²SCAN (500 eV) from distorted starts and from the neighbouring charges' structures, and then in HSE06 (450 eV) from the best of those, at the k-point (¼, ¼, ¼), with Γ too for the band edges. Spin–orbit coupling and zero-point motion are left out. Charged cells have Kumagai and Oba's correction, and vertical levels that of Gake et al., both in our own code, with the film's dielectric constants from perturbation theory in r²SCAN, at Γ in one to three of its cells.", "known_error": "In our tests, mostly on vacancies, H and main-group guests in oxides and nitrides, a site's thermodynamic level in HSE06 moved by 0.05 eV in VASP at the same structures (root mean square), by 0.2 in a cell four times as large, and by 0.2 with 60% more starts, which moved a mean of six sites by 0.1. Most hardly moved, and a few by 1 eV or more. Those starts moved HSE06's vertical levels by 0.4 eV, and formation energies in both HSE06 and r²SCAN by 0.2, apart from two sites in Si₃N₄. Where we compared them, HSE06's gaps of such cells lay from about 1.5 eV under measured ones (SiO₂ and AlN) to about 1 over (Nb₂O₅), so whether a level near an edge is in a real film's gap isn't settled.", "check_against_measurements": "In HSE06, eleven vertical levels in amorphous oxides were 0.9 eV from measured absorption, photoemission and detrapping energies (root mean square), which misses our bar of 0.6, though an absorption also has the attraction that these leave out. The error in a change was 1.2 eV, against 2.1 for predicting none. HSE06's thermodynamic levels in two silicate glasses failed against redox potentials in melts: under 80% of pairs were in order, and changes were worse than predicting none. A melt compensates each charge and these cells don't, and the errors follow the defect's charge, by about 1 eV for each unit.", "definitions": "A level is the Fermi level at which two relaxed charges are equal in energy, whatever barrier lies between them. A vertical level keeps the atoms of its first charge, and has no attraction between electron and hole. Each method's edges are its own highest filled and lowest empty levels of the same cell with nothing added. They can be tail states, and they and the film's own traps can lie on the miscoordinated atoms that a fast quench leaves. U is the level at which a charge gains an electron less that at which it loses one. It is given only at sites where every carrier is on or beside the defect, and the spin on the Nb changes in both steps with no bond between anions made or broken, so its mean needn't be the difference of the mean levels. A carrier counts as spread if under about half of it lies in a sphere of 15 atoms' volume. So small a cell can't hold a shallow, hydrogen-like state. A state with no unpaired electron is spin-restricted. Each method has its own state of each charge, which is the lowest that it found, except that one with a spread carrier has to be 0.7 eV lower to count, and one with a carrier trapped elsewhere 0.5 eV. Charges that weren't tried can be lower, as the film itself can trap further carriers. A bond is any contact within 0.45 Å of the covalent radii's sum that no third atom bridges at over 80°. Formation energies have the Fermi level at the method's own valence edge, and exchange atoms with bcc Nb and tetragonal In. They leave out what the glass itself gained, where undoing the defect shows a gain. If the Nb held all the change, its formal valence would be the charge plus 3. An atom's spin or share is that in its Voronoi cell.", "charges_tried": ["+2", "+1", "0", "−1"], "site": "6 of 6", "place_angstrom": [4.08, 4.63, 8.11], "bonds_of_the_In_that_was_there_in_r2scan": "O at 2.09, O at 2.16, O at 2.18, O at 2.19, O at 2.25, O at 2.33 Å", "the_host_cells_atoms_by_number_of_bonds_in_r2scan": {"In": {"4": 2, "5": 14, "6": 26}, "O": {"3": 18, "4": 45}}, "structure_before_relaxing_made_from_the_r2scan_host": {"lattice_angstrom": [[11.259, -0.035, -0.654], [-0.027, 11.028, 0.091], [-0.638, 0.089, 11.024]], "positions_angstrom": {"In1": [0.72, 10.88, 9.2], "In2": [7.15, 8.45, 10.65], "In3": [4.49, 6.58, 10.65], "In4": [0.12, 1.04, 3.7], "In5": [6.17, 4.48, 4.5], "In6": [6.63, -0.08, 4.91], "In7": [7.61, 6.42, 7.94], "In8": [10.41, 7.83, 2.29], "In9": [1.18, 4.99, 9.66], "In10": [8.27, 10.17, 2.39], "In11": [10.81, 8.02, 9.07], "In12": [3.63, 9.6, 10.62], "In13": [7.71, 7.74, 4.87], "In14": [8.23, 2.53, 2.06], "In15": [1.79, 7.67, 4.61], "In16": [1.99, 6.27, 1.59], "In17": [2.97, 4.67, 5.1], "In18": [6.49, 0.82, 10.46], "In19": [0.87, 2.53, 6.79], "In20": [9.32, 2.75, 8.66], "In21": [5.06, 8.12, 2.64], "In22": [4.71, 7.29, 5.83], "In23": [-0.7, 5.95, 6.53], "In24": [1.87, 10.05, 2.02], "In25": [1.62, 2.41, 0.79], "In26": [3.01, 10.61, 6.04], "In27": [4.63, 3.55, 1.15], "In28": [5.5, 9.62, 8.06], "In29": [9.04, 2.07, 5.19], "In30": [2.17, 7.76, 7.84], "In31": [10.31, 10.77, -0.1], "In32": [6.56, 4.09, 10.12], "In33": [7.63, 5.96, 1.83], "In34": [10.71, 9.65, 5.24], "In35": [3.25, 1.99, 3.69], "In36": [8.71, 10.1, 7.73], "In37": [10.16, 5.12, -0.29], "In38": [6.27, 1.98, 7.12], "In39": [0.11, 4.35, 3.65], "In40": [3.28, 1.84, 8.97], "In41": [5.28, 0.47, 1.94], "O42": [10.8, 5.76, 1.65], "O43": [1.98, 3.65, 8.28], "O44": [2.46, 2.71, 5.44], "O45": [6.4, 7.57, 1.16], "O46": [0.03, 9.66, 11.04], "O47": [4.36, 3.42, 9.99], "O48": [8.71, 8.06, 8.79], "O49": [2.01, 0.73, 7.52], "O50": [0.33, 6.61, 8.25], "O51": [1.97, 5.71, 3.6], "O52": [1.72, 1.25, 10.27], "O53": [8.78, 3.69, 0.42], "O54": [10.75, 9.52, 7.48], "O55": [9.86, 0.67, 8.89], "O56": [3.73, 7.26, 1.06], "O57": [8.85, 0.79, 0.81], "O58": [7.88, 0.71, 6.55], "O59": [6.47, 7.98, 6.83], "O60": [3.58, 1.78, 1.6], "O61": [7.17, 2.28, 9.05], "O62": [5.83, 5.66, 8.89], "O63": [2.01, 9.12, 9.42], "O64": [6.0, 6.63, 4.13], "O65": [10.35, 10.03, 3.13], "O66": [0.6, 0.63, 1.64], "O67": [1.29, 2.82, 2.88], "O68": [7.2, 10.22, 9.25], "O69": [0.07, 6.41, 10.91], "O70": [4.99, 0.82, 3.92], "O71": [8.54, 7.45, 2.99], "O72": [7.96, 0.91, 3.56], "O73": [4.39, 3.87, 3.46], "O74": [1.46, 9.16, 6.14], "O75": [-1.11, 3.02, 7.43], "O76": [10.92, 0.86, 5.14], "O77": [4.58, 0.19, 9.49], "O78": [11.7, 4.45, 5.03], "O79": [3.84, 8.84, 7.1], "O80": [8.66, 9.43, 5.66], "O81": [3.89, 9.91, 1.58], "O82": [-0.4, 3.61, 10.58], "O83": [6.63, 9.36, 3.66], "O84": [3.76, 8.4, 4.26], "O85": [5.19, 0.07, 6.49], "O86": [10.0, 2.68, 3.29], "O87": [10.95, 7.44, 4.43], "O88": [6.58, 10.27, 0.96], "O89": [7.65, 4.31, 3.07], "O90": [8.5, 6.41, -0.04], "O91": [9.36, 9.09, 0.81], "O92": [2.63, 6.5, 6.2], "O93": [7.21, 3.11, 5.65], "O94": [1.22, 8.18, 2.58], "O95": [2.67, 4.4, 0.62], "O96": [8.54, 6.17, 6.06], "O97": [4.43, 2.69, 7.41], "O98": [2.13, 0.1, 3.97], "O99": [5.13, 8.39, 9.74], "O100": [6.36, 2.08, 1.05], "O101": [3.0, 6.17, 9.16], "O102": [8.54, 4.75, 8.85], "O103": [4.83, 5.14, 6.11], "O104": [6.05, 4.98, 0.72], "Nb105": [4.08, 4.63, 8.11]}}, "gap_in_hse06_ev": 1.91, "gap_in_r2scan_ev": 0.88, "levels": [{"charges": "+2/+1", "above_valence_edge_in_hse06_ev": null, "below_conduction_edge_in_hse06_ev": null, "notes_on_hse06": ["Here there is no value, as a carrier is spread over the cell at charge +1."]}, {"charges": "+1/0", "above_valence_edge_in_hse06_ev": null, "below_conduction_edge_in_hse06_ev": null, "notes_on_hse06": ["Here there is no value, as a carrier is spread over the cell at charge +1 and 0."]}, {"charges": "0/−1", "above_valence_edge_in_hse06_ev": null, "below_conduction_edge_in_hse06_ev": null, "notes_on_hse06": ["Here there is no value, as a carrier is spread over the cell at charge 0 and −1."]}], "states_in_hse06": [{"charge": "+2", "unpaired_electrons": 0, "lowest_of_the_charges_tried_at_fermi_levels": "throughout the gap", "formation_energy_in_r2scan_ev": -6.26, "correction_included_in_hse06_ev": 0.45, "bonds_of_the_added_Nb": "O at 1.93, O at 1.94, O at 1.96, O at 2.04, O at 2.05, O at 2.10 Å", "unpaired_electrons_tried_in_either_method": [0], "starts": {"HSE06": 1, "r²SCAN": 6}, "largest_force_ev_per_angstrom": 0.01, "relaxed_positions_of_atoms_that_moved_over_0.15_angstrom": {"In3": [4.38, 6.62, 10.78], "In6": [6.83, -0.23, 4.97], "In17": [2.77, 4.69, 5.2], "In26": [3.42, 10.31, 5.42], "In27": [4.67, 3.59, 1.3], "In30": [2.12, 7.99, 7.68], "In32": [6.7, 4.12, 10.09], "In33": [7.69, 5.8, 1.72], "O43": [2.16, 3.85, 8.14], "O47": [4.32, 3.45, 9.82], "O48": [8.85, 8.07, 8.73], "O49": [1.81, 0.89, 7.69], "O50": [0.47, 6.67, 8.21], "O52": [1.82, 1.18, 10.4], "O53": [8.77, 3.87, 0.58], "O56": [3.73, 7.17, 1.25], "O58": [8.04, 0.74, 6.58], "O59": [6.49, 7.87, 6.94], "O62": [5.82, 5.39, 8.64], "O64": [5.95, 6.58, 4.31], "O70": [4.83, 0.51, 4.03], "O71": [8.65, 7.07, 3.04], "O74": [1.59, 9.31, 5.99], "O85": [5.41, 0.01, 6.52], "O89": [7.37, 4.22, 3.0], "O90": [8.42, 6.39, -0.24], "O98": [2.09, 0.1, 3.78], "O101": [3.19, 6.03, 9.13], "O103": [4.65, 5.0, 6.29], "O104": [6.04, 4.91, 0.54], "Nb105": [4.16, 4.49, 8.2]}}, {"charge": "+1", "unpaired_electrons": 1, "carriers": "some spread over the cell", "bonds_of_the_added_Nb": "O at 1.93, O at 1.95, O at 1.96, O at 2.04, O at 2.05, O at 2.10 Å", "atoms_with_most_spin": [{"atom": "In26", "spin": 0.02, "from_the_added_atom_angstrom": 6.0, "bonds": "O at 2.17, O at 2.19, O at 2.22, O at 2.24, O at 2.27, O at 2.40 Å"}], "other_minima": [{"uncorrected_energy_over_this_in_hse06_ev": 0.07, "unpaired_electrons": 1}], "unpaired_electrons_tried_in_either_method": [1], "starts": {"HSE06": 2, "r²SCAN": 8}, "largest_force_ev_per_angstrom": 0.027, "relaxed_positions_of_atoms_that_moved_over_0.15_angstrom": {"In3": [4.38, 6.62, 10.78], "In6": [6.82, -0.23, 4.98], "In17": [2.77, 4.68, 5.21], "In26": [3.41, 10.32, 5.44], "In27": [4.66, 3.59, 1.3], "In30": [2.12, 7.98, 7.69], "In33": [7.69, 5.8, 1.73], "O43": [2.16, 3.85, 8.14], "O47": [4.32, 3.45, 9.82], "O49": [1.81, 0.88, 7.69], "O52": [1.82, 1.19, 10.4], "O53": [8.77, 3.87, 0.58], "O56": [3.73, 7.16, 1.25], "O58": [8.03, 0.74, 6.58], "O59": [6.48, 7.87, 6.94], "O62": [5.81, 5.4, 8.65], "O64": [5.94, 6.58, 4.3], "O70": [4.83, 0.52, 4.04], "O71": [8.65, 7.07, 3.05], "O74": [1.58, 9.3, 6.0], "O85": [5.4, 0.01, 6.53], "O89": [7.37, 4.22, 3.0], "O90": [8.42, 6.39, -0.22], "O98": [2.09, 0.1, 3.78], "O101": [3.18, 6.04, 9.13], "O103": [4.65, 5.0, 6.3], "O104": [6.04, 4.92, 0.55], "Nb105": [4.15, 4.49, 8.2]}}, {"charge": "0", "unpaired_electrons": 0, "carriers": "some spread over the cell", "bonds_of_the_added_Nb": "O at 1.92, O at 1.95, O at 1.96, O at 2.04, O at 2.05, O at 2.10 Å", "other_minima": [{"uncorrected_energy_over_this_in_hse06_ev": 0.05, "unpaired_electrons": 0}, {"uncorrected_energy_over_this_in_hse06_ev": 0.64, "unpaired_electrons": 2}], "unpaired_electrons_tried_in_either_method": [0, 2], "starts": {"HSE06": 5, "r²SCAN": 11}, "largest_force_ev_per_angstrom": 0.019, "relaxed_positions_of_atoms_that_moved_over_0.15_angstrom": {"In3": [4.39, 6.62, 10.77], "In6": [6.81, -0.22, 4.97], "In17": [2.76, 4.68, 5.21], "In26": [3.4, 10.33, 5.45], "In27": [4.65, 3.59, 1.3], "In30": [2.11, 7.98, 7.7], "In32": [6.7, 4.12, 10.1], "In33": [7.68, 5.81, 1.73], "O43": [2.15, 3.85, 8.13], "O47": [4.3, 3.46, 9.83], "O49": [1.81, 0.87, 7.68], "O52": [1.81, 1.19, 10.39], "O53": [8.78, 3.85, 0.58], "O56": [3.73, 7.16, 1.24], "O58": [8.03, 0.75, 6.57], "O62": [5.81, 5.4, 8.65], "O64": [5.92, 6.58, 4.29], "O70": [4.83, 0.52, 4.04], "O71": [8.64, 7.08, 3.06], "O74": [1.57, 9.3, 6.0], "O85": [5.39, 0.02, 6.53], "O89": [7.38, 4.22, 3.01], "O90": [8.42, 6.36, -0.21], "O98": [2.07, 0.1, 3.78], "O101": [3.17, 6.04, 9.13], "O103": [4.64, 5.01, 6.3], "O104": [6.04, 4.92, 0.55], "Nb105": [4.14, 4.49, 8.21]}}, {"charge": "−1", "unpaired_electrons": 1, "carriers": "some spread over the cell", "bonds_of_the_added_Nb": "O at 1.95, O at 2.02, O at 2.04, O at 2.08, O at 2.14, O at 2.29 Å", "atoms_with_most_spin": [{"atom": "Nb105", "spin": 0.75}], "other_minima": [{"uncorrected_energy_over_this_in_hse06_ev": 0.35, "unpaired_electrons": 1}, {"uncorrected_energy_over_this_in_hse06_ev": 0.99, "unpaired_electrons": 3}], "unpaired_electrons_tried_in_either_method": [1, 3], "starts": {"HSE06": 6, "r²SCAN": 12}, "largest_force_ev_per_angstrom": 0.023, "relaxed_positions_of_atoms_that_moved_over_0.15_angstrom": {"O56": [3.71, 7.19, 1.2], "O62": [5.84, 5.51, 8.7], "O71": [8.58, 7.31, 3.03], "O97": [4.48, 2.83, 7.47]}}]}